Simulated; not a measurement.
{"formula": "As2Se2S", "space_group": "C2/m", "property": "surface energy and band edges", "of": {"face": "(1 0 0)", "termination": "Se, with As at 1.14 Å beneath it as cut"}, "method": {"name": "r²SCAN+rVV10 on a slab, with HSE06 for the band edges that are marked so", "program": "dft", "known_error": "In our tests on ten faces, ionisation energies were on average 0.4 eV off in HSE06 and 0.8 in r²SCAN, and up to 1.1 and 1.7 too low (MgO), and seven faces' affinities 0.3 and 0.4 eV off on average, and up to 0.9 and 1.2; the surface energy is untested."}, "notes": ["Layers, chains or molecules can stay where the learned potential left them, with forces under the limit, so the outer atoms' moves are unsure.", "The cut breaks no bond between nearest neighbours.", "The slab is bare and stoichiometric. A learned potential (PET-OMat) chose its cut and starting positions, from which r²SCAN+rVV10 relaxed it, with its middle held. A reconstruction may have been missed."], "caution": "The crystal's structure or ground state is in some doubt; see the notes after the results.", "values": {"surface_energy_J_per_m2": 0.2, "ionisation_energy_eV": 5.31, "electron_affinity_eV": 4.53, "ionisation_energy_hse06_eV": 5.48, "electron_affinity_hse06_eV": 4.37, "gap_at_face_eV": 0.78, "tensile_surface_stress_averaged_over_directions_N_per_m": 0.1, "outer_atoms_move_out_from_slab_middle_A": {"Se": 0.05}}, "structure": {"cell": {"a": 13.73, "b": 3.672, "c": 9.455, "beta": 95.85}, "sites": [["As", "4i", 0.1076, 0, 0.4223], ["As", "4i", 0.2938, 0, 0.8689], ["Se", "4i", 0.2672, 0, 0.3302], ["Se", "4i", 0.4758, 0, 0.7204], ["S", "4i", 0.1431, 0, 0.9568]], "relaxed_in": "r²SCAN+rVV10", "starting_structure": "a calculated one, made by putting other elements into a structure from the Materials Project or the Crystallography Open Database and relaxing it with the learned potential PET-OMat", "slab": {"atoms": 30, "thickness_A": 20.5, "surface_cell": {"a": 3.67, "b": 9.46, "gamma": 90.0}}}, "ground_state": {"method": "r²SCAN+rVV10", "program": "dft", "energy_above_hull_meV_per_atom": 36, "magnetic_order": "none"}, "notes_on_the_results": {"notes": ["The remaining notes are on the crystal's structure and ground state.", "Another structure of this formula, one from our own calculations in space group P1, whose strongest bonds, judged by their lengths, form layers, lies 34 meV per atom below the crystal.", "At its size, the gap in r²SCAN+rVV10 is typically 20 to 40% too narrow, by our tests, and can be under half the real one."]}, "run_times": {"this_property": ["The learned potential PET-OMat, first guess at the structure, which DFT may not use (10 atoms): 14 s on 4 vCPUs (AMD EPYC).", "The learned potential PET-OMat, screening and relaxations of candidate slabs, 3 runs (at most 128 atoms): from 31 s (1 face) to 3.1 min (15 faces) on 16 vCPUs, summing to 4.8 min.", "r²SCAN+rVV10 relaxation in a fixed cell (20 atoms, 18 k-points, cell with vacuum, 9 steps): 4 s on one H100 GPU.", "r²SCAN+rVV10 single point, 4 runs: from 14 s (10 atoms, 120 k-points) to 31 s (20 atoms, 24 k-points, cell with vacuum) on 4 vCPUs (Intel Xeon 6975P-C), summing to 90 s.", "r²SCAN+rVV10 relaxation in a fixed cell, 5 runs (cell with vacuum): from 22 s (20 atoms, 36 k-points, 7 steps) to 46 s (40 atoms, 12 k-points, 5 steps) on 16 vCPUs (AMD EPYC), summing to 3.1 min.", "r²SCAN+rVV10 single point, 6 runs (cell with vacuum): from 13 s (30 atoms, 10 k-points) to 40 s (40 atoms, 24 k-points) on 16 vCPUs (AMD EPYC), summing to 2.3 min.", "r²SCAN+rVV10 single point, 2 runs (20 atoms, cell with vacuum): 17 s (10 k-points) and 29 s (15 k-points) on 4 vCPUs (AMD EPYC).", "r²SCAN+rVV10 single point with band energies, 3 runs (cell with vacuum): from 28 s (30 atoms, 24 k-points, bands at 21 k-points) to 74 s (40 atoms, 24 k-points, bands at 24 k-points) on 16 vCPUs (AMD EPYC), summing to 2.5 min.", "r²SCAN+rVV10 single point with band energies, 2 runs (10 atoms, bands at 1 k-point): 13 s (81 k-points) and 14 s (96 k-points) on 4 vCPUs (AMD EPYC).", "HSE06 single point with band energies (10 atoms, 81 k-points, bands at 10 k-points): 41 s on 16 vCPUs (AMD EPYC).", "HSE06 single point, 3 runs (cell with vacuum): from 34 s (20 atoms, 10 k-points) to 1.9 min (30 atoms, 10 k-points) on 16 vCPUs (AMD EPYC), summing to 3.3 min.", "Together these used 4.6 vCPU-hours and 4 s of an H100.", "These runs were for 3 cuts of its faces together."]}}